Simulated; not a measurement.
{"formula": "ScPd4Au4", "space_group": "I4/mmm", "property": "relaxed structure and formation energy", "method": {"name": "r²SCAN", "program": "our DFT code", "known_error": "On alloys and other crystals with few anions or none in our tests, it missed measured formation enthalpies by 0.05 eV per atom and volumes by 1.5% on average. Its competing phases and elements may have used any of our builds. Put on one zero, their energies agreed within 0.13 meV per atom in nine of ten, but about one magnetic run in fifty ended in another state."}, "notes": ["A learned potential took the relaxation's first steps, and DFT finished it. No distortion of lower symmetry was looked for, except any that an order of spins or orbitals brings, so the crystal may be unstable against one.", "The values with spin–orbit coupling rest on a further run, with no atom moved. All the others leave it out. In our tests on six compounds, our DFT code and VASP differed by 0.01 eV per atom on average in the coupling's effect on the formation energy.", "The hull is built from a list of measured and predicted phases of these elements, in the same method. Most of those were relaxed by a learned potential and then loosely by DFT, which in a few left the potential's cell as it was.", "In our tests the cohesive energies of 22 transition metals missed by 0.4 eV per atom on average, and a compound carries its elements' errors in proportion.", "The states at the Fermi level are averaged over about 0.1 eV.", "The formation energy is relative to hcp Sc (ferromagnetic in r²SCAN, unlike the real metal; the moments lower that metal by about 40 meV per Sc atom), fcc Pd (ferromagnetic in r²SCAN, unlike the real metal; the moments lower that metal by about 10 meV per Pd atom) and fcc Au.", "Our list of phases has no other structure of this formula, so none was compared."], "structure": {"cell": {"a": 8.447, "c": 4.132}, "sites": [["Sc", "2a", 0, 0, 0], ["Pd", "8i", 0.331, 0, 0], ["Au", "8h", 0.3328, 0.3328, 0]], "relaxed_in": "r²SCAN", "before_relaxation": {"source": "a calculated one, made by putting other elements into a structure from the Materials Project or the Crystallography Open Database and relaxing it with the learned potential PET-OMat", "space_group": "I4/mmm", "cell": {"a": 8.517, "c": 4.165}, "sites": [["Sc", "2a", 0, 0, 0], ["Pd", "8i", 0.3302, 0, 0], ["Au", "8h", 0.3329, 0.3329, 0]]}}, "values": {"formation_energy_eV_per_atom": -0.46, "energy_above_hull_meV_per_atom": 7, "cohesive_energy_eV_per_atom": 4.25, "band_gap_eV": 0.0, "states_at_fermi_level_per_eV_per_atom": 0.33, "unenhanced_sommerfeld_coefficient_mJ_per_K2_per_mol_of_atoms": 0.79, "density_g_per_cm3": 14.17, "volume_Å3_per_atom": 16.38, "magnetic_order": "none", "formation_energy_with_spin_orbit_eV_per_atom": -0.47, "band_gap_with_spin_orbit_eV": 0.0, "states_at_fermi_level_with_spin_orbit_per_eV_per_atom": 0.34, "dimensions_of_bonding": 3, "is_polar": false, "nearest_neighbours_Å": {"Sc–Pd": 2.8, "Pd–Au": 2.81}, "neighbours": {"Sc": "4 Pd at 2.80 Å and 8 Au at 2.87 Å [cuboctahedron]", "Pd": "1 Sc at 2.80 Å, 6 Au (2 at 2.81 and 4 at 2.86 Å) and 5 Pd (1 at 2.86 and 4 at 2.89 Å) [cuboctahedron]", "Au": "6 Pd (2 at 2.81 and 4 at 2.86 Å), 4 Au (2 at 2.82 and 2 at 2.86 Å) and 2 Sc at 2.87 Å [cuboctahedron]"}, "lowest_mixture_of_other_formulas": [{"formula": "ScPd3Au2", "space_group": "Cmmm", "share_of_atoms": 0.578, "formation_energy_eV_per_atom": -0.645, "structure_is_from": "Alexandria"}, {"formula": "Pd3Au8", "space_group": "C2/m", "share_of_atoms": 0.244, "formation_energy_eV_per_atom": -0.099, "structure_is_from": "Alexandria"}, {"formula": "ScPd6Au5", "space_group": "Immm", "share_of_atoms": 0.178, "formation_energy_eV_per_atom": -0.39, "structure_is_from": "Alexandria"}], "energy_above_that_mixture_meV_per_atom": 7}, "notes_on_the_results": {"notes": ["No lower state came from starting with parallel spins."]}, "run_times": {"relaxation_and_ground_state": ["The learned potential PET-MAD, first guess at the structure, which DFT may not use (9 atoms): 14 s on 4 vCPUs (Intel Xeon).", "Our DFT code, r²SCAN single point, 5 runs (9 atoms): from 7 s (320 k-points, light settings) to 34 s (648 k-points) on 4 vCPUs, summing to 82 s.", "Our DFT code, r²SCAN relaxation (9 atoms, 320 k-points, 5 steps): 9 s on 16 vCPUs (Intel Xeon).", "Our DFT code, r²SCAN relaxation (9 atoms, 648 k-points, 5 steps): 23 s on 4 vCPUs (Intel Xeon Platinum 8488C).", "Our DFT code, r²SCAN single point with band energies (9 atoms, 320 k-points, bands at 150 k-points): 14 s on 4 vCPUs (AMD EPYC 9R45).", "Our DFT code, r²SCAN single point with density of states (9 atoms, 192 k-points, 1,536-point k-mesh for the density of states): 13 s on 4 vCPUs (Intel Xeon 6975P-C).", "Our DFT code, r²SCAN+SOC single point with density of states (9 atoms, 192 k-points, 1,536-point k-mesh for the density of states): 18 s on 16 vCPUs (AMD EPYC).", "Together these used 17 vCPU-minutes."]}}